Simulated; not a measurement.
{"formula": "Ag2ZnGeS4", "space_group": "I-4", "property": "point defect", "of": {"defect": "Al on Ge's site"}, "method": {"name": "r²SCAN supercell at one k-point, searched from several starting structures in PBEsol, corrected for its size, and set against HSE06's band edges", "program": "VASP 6.6.1, with our DFT code for the band edges and the permittivity, and pydefect 0.10.1 for the correction", "known_error": "Twenty-four acceptors' levels were 0.26 eV from measured ones on average, and mostly too deep; formation energies were 0.5 eV off for Schottky and Frenkel pairs, nearly all in halides, and a like calculation of neutral oxygen vacancies was 0.8 eV off."}, "notes": ["Charges from +3 to −1 were calculated, in a supercell of 48 atoms whose images lie 10.5 Å apart. There, at one mean-value k-point, away from Γ, VASP relaxed 15 defect structures with PBEsol, and then, with r²SCAN, the best at each charge that the defect held. A relaxation stops, often at its first step in the second functional, once it is predicted to gain under 4 meV more in the first or 8 meV in the second, and that gain is counted. One that runs out of steps may have up to 50 meV left. The size correction (after Kumagai and Oba) uses a static permittivity of 9.1 to 9.2 by axis.", "Only the nearest neighbours are listed, so longer bonds may be left out.", "The remaining notes are on the crystal's structure and ground state.", "r²SCAN puts Cu's and Ag's filled d levels too high, so such a compound's gap is typically 0.6 to 1.1 eV too narrow, and can close."], "caution": "Some of these results are doubtful; see the notes after them.", "values": {"host_band_gap_eV": 2.16, "stable_charges": [0, -1], "transition_levels": [{"charges": "0/-1", "above_valence_band_eV": 0.12, "below_conduction_band_eV": 2.04, "kind": "shallow acceptor"}], "formation_energy_with_fermi_level_at_valence_band_top_eV": {"+1": 1.38, "0": 1.12, "-1": 1.24}, "formation_energy_with_fermi_level_in_mid_gap_eV": 0.16, "growth_for_these_energies": {"favours_the_defect": "most", "chemical_potentials_from_elements_at_0_K_eV": {"Al": -3.41, "Ge": -1.44}, "in_equilibrium_with": ["elemental S", "solid ZnS from the Materials Project", "solid AgAlS₂ from the Materials Project", "solid Ag₈GeS₆ from the Materials Project"]}}, "structure": {"cell": {"a": 5.743, "c": 10.414}, "sites": [["Ag", "2a", 0, 0, 0], ["Ag", "2c", 0, 0.5, 0.25], ["Zn", "2b", 0, 0, 0.5], ["Ge", "2d", 0, 0.5, 0.75], ["S", "8g", 0.2101, 0.2598, 0.6275]], "relaxed_in": "r²SCAN", "starting_structure": "a calculated one from the Materials Project"}, "ground_state": {"method": "r²SCAN", "program": "our DFT code", "energy_above_hull_meV_per_atom": 0, "magnetic_order": "none"}, "notes_on_the_results": {"notes": ["Aligned by the mean electrostatic potential, HSE06's valence-band top lies 0.48 eV below r²SCAN's, and its conduction-band bottom 0.22 eV above r²SCAN's, whose gap is 1.45 eV with the supercell's settings. Unless it is said below, a deep level stays put while those edges move, so its depth changes by that edge's shift.", "The level (0/−1) is shallow: no deeper state of its hole was found by a search that began in PBEsol, and a hydrogen-like model with a calculated band mass of 0.72 free-electron masses binds it by roughly 0.12 eV. No positive state was found to be stable in the gap (though the crossing (+1/−1) lies only 0.07 eV inside the valence band).", "At a charge of −1, it has 4 S at 2.24 Å, where Ge had 4 S at 2.23 Å.", "At a charge of +1 it or the atoms near it can rearrange, but the best such structure that was found misses being stable by 0.26 eV where it comes nearest: it has 4 S at 2.18 to 2.31 Å, where Ge had 4 S at 2.23 Å, and lies 0.4 Å off the site, and one S atom has moved 1.0 Å off its site, and two S have formed a bond of 2.15 Å.", "With the Fermi level at the valence-band top, the formation energy is 2.66 eV at a charge of +3 and 1.87 eV at +2. By these runs those charges are never stable, and in a larger cell the defect may not keep them.", "With the Fermi level less than 0.92 eV below the conduction-band bottom its energy is below zero, so it would form until it had pushed the Fermi level back."]}, "run_times": {"this_property": ["Our DFT code, r²SCAN single point (8 atoms, 4×4×4 k-mesh): 9 s on 4 vCPUs (Intel Xeon Platinum 8375C).", "Our DFT code, HSE06 single point with band energies (8 atoms, 5×5×5 k-mesh, bands at 2 k-points): 73 s on 16 vCPUs (AMD EPYC).", "Our DFT code, r²SCAN single point with band energies (8 atoms, 5×5×5 k-mesh, bands at 4 k-points): 8 s on 4 vCPUs (AMD EPYC).", "Our DFT code, r²SCAN DFPT Γ-point phonons, permittivity and Born charges with their ground state (8 atoms, 128 k-points, further k-points of its own for the field's response): 2.9 min on 4 vCPUs (Intel Xeon Platinum 8375C).", "pydefect, finite-size charge corrections, 20 runs: 2 to 3 s each on 4 vCPUs, summing to 45 s.", "Its runs, timed or not, include those on the perfect crystal, and any on an element, but not those behind its hull of competing phases."]}}